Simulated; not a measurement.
{"formula": "Ti4CuO2", "space_group": "Cmcm", "property": "optical response and colour of a metal", "method": {"name": "r²SCAN", "program": "dft", "known_error": "In our tests on 21 metals, its reflectance near 633 nm missed the measured one by 4 percentage points in the median, but by 19 to 28 in copper, TiN and AuAl₂, and in an earlier test by 38 in VN."}, "notes": ["The spectrum is that of independent particles, without local fields or spin–orbit coupling. The free electrons' damping isn't calculated, but taken as 0.1 eV. The transitions between bands are smeared by 0.1 eV, and their lifetimes, which would smooth peaks and dips, are left out.", "A reflectance is a flat surface's at normal incidence, and the colour is that of its mirror reflection in daylight. They and ε are means over polarisations. The film is free-standing and has that mean ε, and the sunlight is AM1.5G. The sphere is far smaller than the wavelength, and a value for a range is a mean over photon energy.", "The lowest plasmon is taken as the first energy at which ε₁ rises through zero with an ε₂ under 2, or under 5 if that zero is sharp. The strongest peak of energy loss can lie far higher. Over 8 eV ε₁ often grazes zero, so the plasmon can be many eV wide, and another zero could have counted. Its energy hasn't been tested against measurement.", "The remaining notes are on the crystal's structure and ground state.", "r²SCAN binds monovalent Cu in oxides too weakly against divalent Cu and the metal, by about 0.1 eV for each Cu atom in our test against measurement. So it makes Cu₂O unstable against CuO and Cu, though the real one is stable."], "structure": {"cell": {"a": 3.124, "b": 10.209, "c": 10.506}, "sites": [["Ti", "4a", 0, 0, 0], ["Ti", "4c", 0, 0.4233, 0.25], ["Ti", "8f", 0, 0.2602, 0.606], ["Cu", "4c", 0, 0.1136, 0.25], ["O", "8f", 0, 0.3718, 0.0617]], "relaxed_in": "r²SCAN", "starting_structure": "a calculated one from the Alexandria database"}, "values": {"unscreened_plasma_energy_of_free_electrons_eV": 3.06, "least_unscreened_plasma_energy_over_polarisations_eV": 2.7, "polarisation_of_plasmon_and_onset": "along a", "lowest_plasmon_eV": 14.9, "interband_onset_eV": null, "reflectance_percent": {"450 nm": 53, "550 nm": 55, "633 nm": 54, "650 nm": 55}, "permittivity_at_633_nm": {"ε1": 0.45, "ε2": 21}, "interband_ε2": {"0.5 eV": 52, "0.75 eV": 55, "1 eV": 39, "1.25 eV": 33, "1.5 eV": 26, "2 eV": 20, "3 eV": 13, "5 eV": 7.5}, "colour_CIELAB": {"L*": 79, "a*": -1, "b*": 1, "C*": 1}, "sunlight_absorbed_by_an_opaque_piece_percent": 42, "daylight_through_a_10_nm_film_percent": 22, "width_of_hyperbolic_range_eV": 0.0, "absorption_of_a_small_sphere_in_water_um2_per_um3": {"400 to 700 nm": 16, "700 to 1350 nm": 5.1}, "mean_interband_ε2_from_800_to_2500_nm": 41}, "ground_state": {"method": "r²SCAN", "program": "dft", "energy_above_hull_meV_per_atom": 50, "magnetic_order": "none"}, "notes_on_the_results": {"notes": ["The free electrons' plasma energy is 3.06 eV (3.6 along a, 2.7 along b and 2.8 along c). The plasmon is given for light polarised along a, where the crystal conducts best. That polarisation's ε₁ first rises through zero at 1.68 eV, but with an ε₂ of 19 that is too damped to count as a plasmon. The lowest zero that is sharp, or has little loss, is the plasmon at 14.90 eV.", "For light polarised along a, the ε₂ of the transitions between bands is already over 1 at 0.3 eV, the lowest energy that is looked at, so no onset is given. A clear window, in which it stays under 1 just above the plasmon, is looked for only where the plasmon lies under 5 eV.", "At 633 nm, by axis, ε is 0.89 + 21i along a, −3.2 + 18i along b and 3.6 + 24i along c.", "The absorption of a small sphere of it in water has no strong, clear peak between 0.5 and 5 eV, but rises to 69 μm² per μm³ by 5 eV. The sphere's plasmon needs ε₁ near −3.5 and a small ε₂.", "From 0.34 eV to 2.21 eV, ε₁ is negative for one polarisation and positive for another, and that is the widest of several such stretches. But to count as hyperbolic it has to be larger in size than ε₂ in both, and no such range is 0.05 eV wide. Within that stretch it comes nearest at 0.48 eV, where ε is −33 + 74i along a, 23 + 64i along b and 19 + 42i along c."]}, "run_times": {"this_property": ["r²SCAN single point with independent-particle optics (14 atoms, 384 k-points, 192-point k-mesh for the optics, 175 bands, k·p interpolation between the k-points): 4.0 min on 4 vCPUs (AMD EPYC)."]}}